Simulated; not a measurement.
{"formula": "YPt3", "space_group": "Pm-3m", "property": "relaxed structure and ground state", "method": {"name": "LAK", "program": "VASP 6.6.1", "in_general": "The crystal is relaxed with density functional theory in VASP, a plane-wave PAW code, using LAK, a meta-GGA functional, with spin. DFT starts from a learned potential's guess (PET-MAD or PET-OMat) where that lies near the starting structure, and from the starting structure too where the guess goes far. A few collinear magnetic orders are tried wherever a moment survives, and the relaxation keeps the starting symmetry unless such an order lowers it. All this is at 0 K, for perfectly ordered crystals, without zero-point energy, spin–orbit coupling, a Hubbard U or long-range dispersion forces. VASP gives the energies, forces and stresses, and our own optimiser moves the atoms and the cell, with the stress corrected for the finite cutoff."}, "values": {"volume_Å3_per_atom": 18.07, "density_g_per_cm3": 15.49, "formation_energy_eV_per_atom": -1.01, "band_gap_eV": 0.0, "magnetic_order": "none"}, "structure": {"cell": {"a": 4.165}, "sites": [["Y", "1a", 0, 0, 0], ["Pt", "3c", 0, 0.5, 0.5]], "relaxed_in": "LAK", "starting_structure": "a measured one from the Crystallography Open Database", "before_relaxation": {"space_group": "Pm-3m", "cell": {"a": 4.069}, "sites": [["Y", "1a", 0, 0, 0], ["Pt", "3c", 0, 0.5, 0.5]]}}, "measured": ["Measured at an unlisted temperature: a = 4.069 Å (Erdmann and Keller, Journal of Solid State Chemistry 7, 40, 1973; COD 1537937). The relaxed volume is 7.2% larger."], "notes_on_the_results": {"notes": ["Relaxed YPt₃: space group Pm-3m, 4 atoms in the primitive cell, 18.07 Å³ per atom, 15.49 g/cm³", "Neighbours: Y has 12 Pt at 2.95 Å [cuboctahedron]. Pt has 4 Y at 2.95 Å and 8 Pt at 2.95 Å [cuboctahedron].", "Formation energy: −1.010 eV per atom, from hcp Y (space group P6_3/mmc, ferromagnetic in LAK, unlike the real metal) and fcc Pt (space group Fm-3m, ferromagnetic in LAK, unlike the real metal).", "Magnetism: no moments. No lower state came from starting with parallel spins.", "Band gap (LAK): none, so it is a metal. The density of states at the Fermi level, averaged over about 0.1 eV, is 0.74 per eV per atom."]}, "run_times": {"this_calculation": ["VASP, LAK single point, 3 runs (4 atoms, light settings): from 71 s (500 k-points) to 2.4 min (500 k-points, spin-polarised) on 4 vCPUs (AMD EPYC), summing to 5.0 min.", "The learned potential PET-OMat, finite-difference Hessian to precondition DFT's relaxation, 2 runs (4 atoms): 8 to 9 s each on 4 vCPUs (AMD EPYC).", "VASP, LAK relaxation (4 atoms, 250 k-points, 4 steps): 5.2 min on 4 vCPUs (AMD EPYC).", "VASP, LAK relaxation (4 atoms, 1,458 k-points, 3 steps): 2.6 min on 16 vCPUs (AMD EPYC).", "VASP, LAK single point with band energies (4 atoms, 686 k-points, bands at 78 k-points): 4.5 min on 4 vCPUs (AMD EPYC).", "Together these used 1.7 vCPU-hours."]}}